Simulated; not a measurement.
{"formula": "K2SrMnF6", "space_group": "P2_1/c", "property": "electric field gradients and quadrupole couplings", "method": {"name": "r²SCAN+U (U = 1.7 eV on Mn)", "program": "dft", "known_error": "In our tests on 74 crystals, none a known magnet or with a U, 83 quadrupole couplings lay typically 10% from the measured ones, but small ones can be far off, and in four salts with nearly degenerate d orbitals Fe's Mössbauer splittings were mostly 1.6 to 3 times too large."}, "notes": ["The gradients are for atoms at rest. Vzz is the tensor's principal value of largest size. A coupling is the size of eQVzz/h, for the isotope's tabulated quadrupole moment Q (Stone, IAEA, INDC(NDS)-0833, 2021). A site's number counts its element's sites in the structure's order.", "The gradients are those of the magnetic state, whose order, uneven filling of the orbitals or slight distortion can give a site a gradient or an asymmetry that the structure's symmetry forbids. Where it makes a site's atoms differ, the largest is given. An NQR line leaves out the hyperfine field of that order, which would split it.", "The remaining notes are on the crystal's structure and ground state.", "In our tests on five chlorides and bromides, the gap in r²SCAN with a U was up to 1.5 eV too narrow. We have tested no fluoride, whose gap may be several eV too narrow.", "r²SCAN+U can choose the wrong magnetic order, or give one to a crystal that really has none."], "caution": "The crystal's structure or ground state is in some doubt; see the notes after the results.", "structure": {"cell": {"a": 6.121, "b": 6.263, "c": 10.599, "beta": 124.75}, "sites": [["K", "4e", 0.2641, 0.0465, 0.7505], ["Sr", "2a", 0, 0, 0], ["Mn", "2d", 0.5, 0, 0.5], ["F", "4e", 0.1761, 0.0324, 0.2661], ["F", "4e", 0.2689, 0.6946, 0.0461], ["F", "4e", 0.3594, 0.2228, 0.0503]], "relaxed_in": "r²SCAN+U (U = 1.7 eV on Mn)", "starting_structure": "a calculated one from the Alexandria database"}, "values": {"sites": {"K": {"Vzz_1e21_V_per_m2": -1.27, "asymmetry": 0.31, "isotope": "39K", "quadrupole_coupling_size_MHz": 1.85, "highest_NQR_line_MHz": 0.942}, "Sr": {"Vzz_1e21_V_per_m2": 1.35, "asymmetry": 0.37, "isotope": "87Sr", "quadrupole_coupling_size_MHz": 9.94, "highest_NQR_line_MHz": 1.64}, "Mn": {"Vzz_1e21_V_per_m2": 0.48, "asymmetry": 0.56, "Vzz_axis": "at 64° to its shortest bond (to F)", "isotope": "55Mn", "quadrupole_coupling_size_MHz": 3.85, "highest_NQR_line_MHz": 1.1}, "F1": {"Vzz_1e21_V_per_m2": 3.14, "asymmetry": 0.02}, "F2": {"Vzz_1e21_V_per_m2": 3.0, "asymmetry": 0.23}, "F3": {"Vzz_1e21_V_per_m2": 2.99, "asymmetry": 0.26}}}, "ground_state": {"method": "r²SCAN+U", "program": "dft", "energy_above_hull_meV_per_atom": 44, "magnetic_order": "ferromagnetic", "kind_of_order_is_decided_in_this_method": false}, "notes_on_the_results": {"notes": ["By Löwdin's projections, Mn's d orbitals hold 5.20 electrons, and dxy + dx²−y² − (dxz + dyz)/2 − dz² is 0.00, with z along the axis of Vzz. These counts move charge from anions to cations, so they compare only between sites with like neighbours, and to about 0.03 electron. A positive imbalance makes Vzz more positive, but uneven p orbitals, which aren't counted, often outweigh it.", "The remaining notes are on the crystal's structure and ground state.", "The magnetic order is undecided, since the lowest states are too close to rank with confidence.", "The gap depends on the order: in r²SCAN+U and on the same k-points, another state, with opposed spins and no net moment, has a gap that is 0.13 eV wider."]}, "run_times": {"this_property": ["r²SCAN+U single point with electric field gradients (20 atoms, 120 k-points, spin-polarised): 28 s on 16 vCPUs (Intel Xeon).", "r²SCAN+U single point (20 atoms, 120 k-points, spin-polarised): 41 s on 16 vCPUs (Intel Xeon).", "Together these used 18 vCPU-minutes."]}}